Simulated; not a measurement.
{"formula": "Sc3AuGa2", "space_group": "P4/mmm", "property": "Mössbauer parameters", "of": {"nucleus": "197Au"}, "method": {"name": "r²SCAN", "program": "dft", "known_error": "Those of linear gold(I) were 11 to 38% too small, and those of square-planar gold(III) up to 1.9 mm/s off, most of all where the measured one is near zero."}, "notes": ["Spin–orbit coupling is left out, which can move the gradients at and beside Au. In our tests it moved some heavy elements' by next to nothing, and Bi's in Bi₂Se₃ by over half.", "The line was fitted to shifts from −1.47 to +2.45 mm/s, so one outside that range may be further off."], "values": {"sites": {"Au": {"isomer_shift_mm_per_s": null, "quadrupole_splitting_mm_per_s": -0.12, "Vzz_1e21_V_per_m2": -1.14, "asymmetry": 0, "Vzz_axis": "along c"}}}, "structure": {"cell": {"a": 3.389, "c": 9.904}, "sites": [["Sc", "1a", 0, 0, 0], ["Sc", "2g", 0, 0, 0.3314], ["Au", "1d", 0.5, 0.5, 0.5], ["Ga", "2h", 0.5, 0.5, 0.1643]], "relaxed_in": "r²SCAN", "starting_structure": "a calculated one from the Alexandria database"}, "ground_state": {"method": "r²SCAN", "program": "dft", "energy_above_hull_meV_per_atom": 36, "magnetic_order": "none"}, "notes_on_the_results": {"notes": ["The parameters are for atoms at rest. Velocities are for the γ ray of 77.3 keV. The splitting has the sign of eQVzz, for the ground level's tabulated quadrupole moment Q of +547 mb (Stone, IAEA, INDC(NDS)-0833, 2021).", "At Au the isomer shift comes out as +5.46 mm/s.", "At Au, a coarser mesh of k-points changes the quadrupole splitting by 0.02 mm/s.", "By Löwdin's projections in the DFT code, Au's d orbitals hold 9.57 electrons, and dxy + dx²−y² − (dxz + dyz)/2 − dz² is +0.01, with z along the axis of Vzz. These counts move charge from anions to cations, so they compare only between sites with like neighbours, and to about 0.03 electron. A positive imbalance makes Vzz more positive, but uneven p orbitals, which aren't counted, often outweigh it.", "The isomer shift is against a source in Pt, from the density at the nucleus by a straight line that is fitted to the measured shifts of 12 sites. It misses those by nearly a fifth of their range, so the shift isn't given as a value."]}, "run_times": {"this_property": ["r²SCAN single point with electric field gradients (6 atoms, 3,468 k-points): 53 s on 4 vCPUs (Intel Xeon).", "r²SCAN single point with electric field gradients on a coarser k-mesh as a check (6 atoms, 1,600 k-points): 16 s on 4 vCPUs (Intel Xeon).", "r²SCAN single point (6 atoms, 768 k-points): 16 s on 4 vCPUs (AMD EPYC).", "Together these used 5.7 vCPU-minutes."]}}